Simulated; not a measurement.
{"formula": "Tb3O2(SeO3)2Cl", "space_group": "Pnma", "property": "Bader charges", "method": {"name": "r²SCAN, with Bader's analysis of the density", "program": "our DFT code", "known_error": "In our tests on ten compounds of lanthanides with 4f in the core, our DFT code's charge on the lanthanide was 0.03 to 0.08 e higher than VASP's, and no other element's differed by more."}, "notes": ["Sites are numbered by element in the order of the structure's list, and are given only where an element's atoms differ by 0.05 e or more.", "A Bader charge is not an oxidation state: in a salt it's usually smaller, and in an alloy it also counts how the atoms share the space.", "Our own script averages the atoms' charges, and gives any maximum of the density on a bond between two like atoms of a non-metal or metalloid to those atoms.", "The remaining notes are on the crystal's structure and ground state.", "Tb is calculated as trivalent, with its 4f electrons held in the core, so their moment and levels are left out. Its PAW file is pslibrary's, regenerated with an added f projector that was set by agreement with VASP.", "Tb's filled 4f level can really lie above the anions' bands, and narrow the gap greatly.", "The gap in r²SCAN is usually too narrow, unless a real 4f level lies inside it."], "values": {"mean_charges_e": {"Tb": 2.23, "Se": 2.07, "Cl": -0.78, "O": -1.26}, "charges_of_unlike_sites_e": {"Tb1": 2.19, "Tb2": 2.25, "O1": -1.22, "O2": -1.21, "O3": -1.23, "O4": -1.38}, "mean_basin_volumes_Å3": {"Tb": 13.7, "Se": 17.6, "Cl": 28.4, "O": 13.6}}, "structure": {"cell": {"a": 5.337, "b": 15.293, "c": 10.73}, "sites": [["Tb", "4c", 0.0289, 0.25, 0.1417], ["Tb", "8d", 0.0105, 0.0761, 0.3663], ["Se", "8d", 0.0425, 0.5983, 0.1259], ["Cl", "4c", 0.0813, 0.25, 0.497], ["O", "8d", 0.1171, 0.0095, 0.8174], ["O", "8d", 0.1223, 0.1284, 0.0018], ["O", "8d", 0.1967, 0.05, 0.5605], ["O", "8d", 0.2304, 0.6582, 0.7515]], "relaxed_in": "r²SCAN", "starting_structure": "a calculated one from the Materials Project"}, "ground_state": {"method": "r²SCAN", "program": "our DFT code", "energy_above_hull_meV_per_atom": 0, "magnetic_order_without_4f_moments": "none"}, "notes_on_the_results": {"notes": ["The basins leave out 2% of the cell, where the density is under 0.001 electrons per bohr³."]}, "run_times": {"this_property": ["Our DFT code, r²SCAN single point with Bader charges (56 atoms, 48 k-points): 60 s on 16 vCPUs (AMD EPYC)."]}}